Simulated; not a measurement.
{"formula": "Ru2Rh9Pt", "space_group": "P4/mmm", "property": "electric field gradients and quadrupole couplings", "method": {"name": "r²SCAN", "program": "dft", "known_error": "In our tests on 74 crystals, 83 quadrupole couplings of various elements lay typically 10% from the measured ones, and within 25% four times in five, though small ones can be far off."}, "notes": ["Spin–orbit coupling is left out, which can move the gradients at and beside Pt. In our tests it moved some heavy elements' by next to nothing, and Bi's in Bi₂Se₃ by over half."], "caution": "Some of these results are doubtful; see the notes after them.", "values": {"sites": null}, "structure": {"cell": {"a": 3.803, "c": 11.456}, "sites": [["Ru", "2g", 0, 0, 0.331], ["Rh", "1c", 0.5, 0.5, 0], ["Rh", "2e", 0, 0.5, 0.5], ["Rh", "2h", 0.5, 0.5, 0.336], ["Rh", "4i", 0, 0.5, 0.1718], ["Pt", "1a", 0, 0, 0]], "relaxed_in": "r²SCAN", "starting_structure": "a calculated one from the Alexandria database"}, "ground_state": {"method": "r²SCAN", "program": "dft", "energy_above_hull_meV_per_atom": 14, "magnetic_order": "none"}, "notes_on_the_results": {"notes": ["The gradients are for atoms at rest. Vzz is the tensor's principal value of largest size, in 10²¹ V/m², and η its asymmetry. A site's number counts its element's sites in the structure's order. None is given as a value, since a gradient at Pt didn't settle.", "The gradient at Pt didn't settle, since its Vzz of about +2.05 changes by 0.97 on a coarser mesh of k-points.", "Vzz at other sites: Ru −0.73, Rh1 +1.48, Rh2 −0.63, Rh3 −0.42, Rh4 −0.15. Vzz at Rh1 and Rh3 is unsure, since it changes much with the k-points.", "At another element's site that isn't called unsure, a coarser mesh of k-points may change the gradient by up to a quarter, or by 0.04 × 10²¹ V/m² where it is small."]}, "run_times": {"this_property": ["r²SCAN single point with electric field gradients (12 atoms, 1,152 k-points, 800 eV cutoff): 48 s on 16 vCPUs (Intel Xeon).", "r²SCAN single point with electric field gradients (12 atoms, 486 k-points, 800 eV cutoff): 65 s on 4 vCPUs (Intel Xeon).", "Together these used 17 vCPU-minutes."]}}